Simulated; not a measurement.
{"formula": "CaRhAu", "space_group": "Imma", "property": "electric field gradients and quadrupole couplings", "method": {"name": "r²SCAN", "program": "dft", "known_error": "These runs use's own PAW data, which differ from the ground state's."}, "notes": ["The gradients are for atoms at rest. Vzz is the tensor's principal value of largest size. A coupling is the size of eQVzz/h, for the isotope's tabulated quadrupole moment Q (Stone, IAEA, INDC(NDS)-0833, 2021).", "Spin–orbit coupling is left out, which can move the gradients at and beside Au. In our tests it moved some heavy elements' by next to nothing, and Bi's in Bi₂Se₃ by over half."], "caution": "Some of these results are doubtful; see the notes after them.", "structure": {"cell": {"a": 5.415, "b": 5.561, "c": 7.647}, "sites": [["Ca", "4e", 0, 0.25, 0.6172], ["Rh", "4c", 0.25, 0.25, 0.25], ["Au", "4a", 0, 0, 0]], "relaxed_in": "r²SCAN", "starting_structure": "a calculated one, made by putting other elements into a structure from the Materials Project or the Crystallography Open Database and relaxing it with the learned potential PET-OMat"}, "values": {"sites": {"Ca": {"Vzz_1e21_V_per_m2": 0.34, "asymmetry": 0.94, "isotope": "43Ca", "quadrupole_coupling_size_MHz": 0.337, "highest_NQR_line_MHz": 0.065}, "Rh": {"Vzz_1e21_V_per_m2": -6.13, "asymmetry": 0.52}, "Au": {"Vzz_1e21_V_per_m2": -31.3, "asymmetry": 0.07, "Vzz_axis": "at 32° to its shortest bond (to Rh)", "isotope": "197Au", "quadrupole_coupling_size_MHz": 414, "highest_NQR_line_MHz": 207}}}, "ground_state": {"method": "r²SCAN", "program": "dft", "energy_above_hull_meV_per_atom": 21, "magnetic_order": "none"}, "notes_on_the_results": {"notes": ["Among the atoms of Au, Vzz lies along 2 different directions.", "By Löwdin's projections in the DFT code, Au's d orbitals hold 9.62 electrons, and dxy + dx²−y² − (dxz + dyz)/2 − dz² is +0.05, with z along the axis of Vzz. These counts move charge from anions to cations, so they compare only between sites with like neighbours, and to about 0.03 electron. A positive imbalance makes Vzz more positive, but uneven p orbitals, which aren't counted, often outweigh it.", "The gradient at Au is less sure than the known error says. Those of linear gold(I) were 11 to 38% too small, and those of square-planar gold(III) up to 1.9 mm/s off, most of all where the measured one is near zero.", "At Ca and Rh, a coarser mesh of k-points may change the gradient by up to a quarter, or by 0.04 × 10²¹ V/m² where it is small.", "Where the asymmetry is near 1, Vzz's sign and axis say little."]}, "run_times": {"this_property": ["r²SCAN single point with electric field gradients (6 atoms, 15×15×15 k-mesh): 3.0 min on 4 vCPUs (Intel Xeon).", "r²SCAN single point with electric field gradients on a coarser k-mesh as a check (6 atoms, 1,536 k-points): 33 s on 4 vCPUs (Intel Xeon).", "r²SCAN single point (6 atoms, 9×9×9 k-mesh): 27 s on 4 vCPUs (AMD EPYC).", "Together these used 16 vCPU-minutes."]}}